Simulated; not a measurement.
{"formula": "Ti5CN4", "space_group": "R-3m", "property": "surface energy and work function", "of": {"face": "(1 0 -1 10)", "termination": "Ti5CN4, with Ti5CN4 at 2.13 Å beneath it as cut"}, "method": {"name": "r²SCAN on a slab", "program": "dft", "known_error": "In our r²SCAN tests, work functions were 0.2 eV too low on average and up to 0.7 (37 faces of 16 crystals), and five elements' mean surface energies within 21% of measurement; compounds' are untested."}, "notes": ["The surface stress is rough: in our test on one face of a metal, it went from 0.8 to 1.9 N/m with the mesh and the thickness.", "The cut breaks 44.3 Ti–Ti (2.99 to 3.03 Å), 17.7 Ti–N (2.11 to 2.16 Å) and 4.4 Ti–C (2.12 Å) bonds per nm², for the two new faces together.", "The slab is bare and stoichiometric. A learned potential (PET-OMat) chose its cut and starting positions, from which r²SCAN relaxed it. A reconstruction may have been missed, and no other thickness was tried."], "structure": {"cell": {"a": 3.007, "c": 36.798}, "sites": [["Ti", "3a", 0, 0, 0], ["Ti", "6c", 0, 0, 0.1998], ["Ti", "6c", 0, 0, 0.3994], ["C", "3b", 0, 0, 0.5], ["N", "6c", 0, 0, 0.0988], ["N", "6c", 0, 0, 0.3001]], "relaxed_in": "r²SCAN", "starting_structure": "a calculated one from the Materials Project", "slab": {"atoms": 50, "thickness_A": 10.6, "surface_cell": {"a": 3.01, "b": 15.03, "gamma": 90.0}}}, "values": {"surface_energy_J_per_m2": 1.56, "work_function_eV": 2.99, "tensile_surface_stress_averaged_over_directions_N_per_m": 4.2, "outer_atoms_move_out_from_slab_middle_A": {"N": 0.03, "Ti": -0.11, "C": 0.08}}, "ground_state": {"method": "r²SCAN", "program": "dft", "energy_above_hull_meV_per_atom": 11, "magnetic_order": "none"}, "run_times": {"this_property": ["The learned potential PET-OMat, first guess at the structure, which DFT may not use (10 atoms): 9 s on 4 vCPUs (Intel Xeon).", "The learned potential PET-OMat, screening and relaxations of candidate slabs, 3 runs (at most 112 atoms): from 29 s (1 face) to 2.6 min (14 faces) on 16 vCPUs, summing to 5.3 min.", "r²SCAN relaxation in a fixed cell (50 atoms, 36 k-points, cell with vacuum, 6 steps): 4 s on one H100 GPU.", "r²SCAN single point, 2 runs: 1.7 min (10 atoms, 2,232 k-points) and 1.8 min (50 atoms, 72 k-points, cell with vacuum) on 4 vCPUs (AMD EPYC 9R45).", "r²SCAN relaxation in a fixed cell, 2 runs (cell with vacuum): 11 s (20 atoms, 84 k-points, 5 steps) and 78 s (40 atoms, 36 k-points, 6 steps) on 16 vCPUs (AMD EPYC).", "r²SCAN single point, 4 runs: from 19 s (20 atoms, 198 k-points, cell with vacuum) to 1.7 min (40 atoms, 90 k-points, cell with vacuum) on 16 vCPUs (Intel Xeon), summing to 4.2 min.", "Together these used 3.2 vCPU-hours and 4 s of an H100.", "These runs were for 3 cuts of its faces together."]}}